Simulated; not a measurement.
{"formula": "RuP2", "space_group": "Pnnm", "property": "relaxed structure and ground state", "method": {"name": "vdW-DF2", "program": "VASP 6.6.1", "in_general": "The crystal is relaxed with density functional theory in VASP, a plane-wave PAW code, using vdW-DF2, a nonlocal van der Waals functional, with spin. DFT starts from a learned potential's guess (PET-MAD or PET-OMat) where that lies near the starting structure, and from the starting structure too where the guess goes far. A few collinear magnetic orders are tried wherever a moment survives, and the relaxation keeps the starting symmetry unless such an order lowers it. All this is at 0 K, for perfectly ordered crystals, without zero-point energy, spin–orbit coupling or a Hubbard U. VASP gives the energies, forces and stresses, and our own optimiser moves the atoms and the cell, with the stress corrected for the finite cutoff."}, "values": {"volume_Å3_per_atom": 16.12, "density_g_per_cm3": 5.6, "formation_energy_eV_per_atom": -0.445, "band_gap_eV": 0.47, "least_direct_gap_eV": 0.84, "magnetic_order": "none"}, "structure": {"cell": {"a": 5.245, "b": 6.085, "c": 3.03}, "sites": [["Ru", "2a", 0, 0, 0], ["P", "4g", 0.1628, 0.3751, 0]], "relaxed_in": "vdW-DF2", "starting_structure": "a measured one from the Crystallography Open Database", "before_relaxation": {"space_group": "Pnnm", "cell": {"a": 5.117, "b": 5.892, "c": 2.871}, "sites": [["Ru", "2a", 0, 0, 0], ["P", "4g", 0.1617, 0.3727, 0]]}}, "measured": ["Measured at an unlisted temperature: a = 5.117 Å, b = 5.892 Å and c = 2.871 Å (Acta Chemica Scandinavica A 31, 253, 1977; COD 9009913). The relaxed volume is 11.7% larger. In the measured cell, the relaxed fractional coordinates put every atom within 0.02 Å of its measured place."], "notes_on_the_results": {"notes": ["Relaxed RuP₂: space group Pnnm, 6 atoms in the primitive cell, 16.12 Å³ per atom, 5.60 g/cm³", "Neighbours: Ru has 6 P (2 at 2.44 and 4 at 2.45 Å) and 2 Ru at 3.03 Å [RuP₆ octahedron, angles 76 to 104°]. P has 1 P at 2.29 Å and 3 Ru (1 at 2.44 and 2 at 2.45 Å).", "Formation energy: −0.445 eV per atom, from hcp Ru (space group P6_3/mmc) and black P (space group Cmce; measured enthalpies start from red P or else from white P, which lies higher).", "Magnetism: no moments survive from a start with parallel spins.", "Band gap (vdW-DF2): 0.47 eV, indirect, from a point near k = (0.5, 0.5, 0.15) to a point near k = (0, 0, 0.21). The least direct gap is 0.84 eV, at a point near k = (0, 0.26, 0.23). Here k is in the reciprocal axes of the conventional cell."]}, "run_times": {"this_calculation": ["VASP, vdW-DF2 single point, 3 runs (6 atoms): from 21 s (54 k-points, spin-polarised, light settings) to 34 s (256 k-points) on 16 vCPUs, summing to 85 s.", "The learned potential PET-OMat, finite-difference Hessian to precondition DFT's relaxation (6 atoms): 11 s on 4 vCPUs (AMD EPYC).", "VASP, vdW-DF2 relaxation (6 atoms, 108 k-points, 4 steps): 61 s on 16 vCPUs (AMD EPYC).", "VASP, vdW-DF2 single point with band energies (6 atoms, 192 k-points, bands at 271 k-points): 64 s on 16 vCPUs (Intel Xeon).", "Together these used 57 vCPU-minutes."]}}